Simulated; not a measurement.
{"formula": "ScTi2", "space_group": "P-62m", "property": "Bader charges", "method": {"name": "r²SCAN, with Bader's analysis of the density", "program": "our DFT code", "known_error": "In our tests on over 100 crystals, our DFT code's and VASP's mean charges of an element differed by 0.01 e in the median, and by about 0.3 e at most, in perchlorates, where our DFT code's match a calculation with all the electrons."}, "notes": ["Sites are numbered by element in the order of the structure's list, and are given only where an element's atoms differ by 0.05 e or more.", "A Bader charge is not an oxidation state: in a salt it's usually smaller, and in an alloy it also counts how the atoms share the space.", "Our own script averages the atoms' charges, and gives any maximum of the density on a bond between two like atoms of a non-metal or metalloid to those atoms.", "Electrons between the atoms, as in an electride, count as an atom's unless the density has a maximum there.", "The remaining notes are on the crystal's structure and ground state.", "r²SCAN can give a metal moments that are too large, or that the real one lacks, and can choose the wrong order."], "caution": "The crystal's structure or ground state is in some doubt; see the notes after the results.", "values": {"mean_charges_e": {"Sc": 1.06, "Ti": -0.53}, "charges_of_unlike_sites_e": {"Ti1": -0.78, "Ti2": -0.45}, "mean_basin_volumes_Å3": {"Sc": 13.8, "Ti": 22.5}}, "structure": {"cell": {"a": 5.312, "c": 4.822}, "sites": [["Sc", "2c", "1/3", "2/3", 0], ["Ti", "1a", 0, 0, 0], ["Ti", "3g", 0.3133, 0, 0.5]], "relaxed_in": "r²SCAN", "starting_structure": "a calculated one from the Open Quantum Materials Database"}, "ground_state": {"method": "r²SCAN", "program": "our DFT code", "energy_above_hull_meV_per_atom": 81, "magnetic_order": "ferrimagnetic"}, "notes_on_the_results": {"notes": ["The remaining notes are on the crystal's structure and ground state.", "Another structure of this formula, one from OQMD in space group Cmcm, lies 23 meV per atom below the crystal."]}, "run_times": {"this_property": ["Our DFT code, r²SCAN single point with Bader charges (12 atoms, 360 k-points, spin-polarised): 83 s on 16 vCPUs (AMD EPYC)."]}}